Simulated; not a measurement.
{"formula": "CoPt2", "space_group": "I4/mmm", "property": "surface energy and work function", "of": {"face": "(1 0 1)", "terminations": ["Pt, with Pt at 0.83 Å beneath it as cut", "Co, with Pt at 0.90 Å beneath it as cut"]}, "method": {"name": "r²SCAN on a slab", "program": "dft", "known_error": "In our r²SCAN tests on four faces of Fe and Ni, work functions were 0.25 to 1.0 eV too low, and Fe's mean surface energy matched measurement; other magnets' are untested."}, "notes": ["The slab was started in the crystal's magnetic order, and no other was tried at the face.", "The surface stress is rough: in our test on one face of a metal, it went from 0.8 to 1.9 N/m with the mesh and the thickness.", "The moments are sizes, for each element's outermost atoms, however deep those lie. Each is within a sphere whose radius is about 0.4 of its atom's shortest bond, so a change in that bond at the face changes the value by that alone.", "The slab's two sides differ, so its energy and stress are their means, and any pair of numbers is in the order of the terminations.", "The slab is bare and stoichiometric. A learned potential (PET-OMat) chose its cut and starting positions, from which r²SCAN relaxed it, with its middle held. A reconstruction may have been missed, and no other thickness was tried.", "The values leave out spin–orbit coupling.", "The remaining notes are on the crystal's structure and ground state.", "r²SCAN can give a metal moments that are too large, or that the real one lacks, and can choose the wrong order."], "values": {"mean_surface_energy_J_per_m2": 2.08, "work_function_eV": [5.05, 4.69], "mean_tensile_surface_stress_averaged_over_directions_N_per_m": 1.5, "outer_atoms_move_out_from_slab_middle_A": [{"Pt": -0.09}, {"Co": -0.29}], "moment_within_spheres_of_topmost_atoms_μB": [{"Pt": 0.25, "Co": 2.26}, {"Pt": 0.36, "Co": 2.24}], "their_moment_within_spheres_in_the_crystal_μB": [{"Pt": 0.31, "Co": 2.26}, {"Pt": 0.31, "Co": 2.26}]}, "structure": {"cell": {"a": 2.712, "c": 11.438}, "sites": [["Co", "2a", 0, 0, 0], ["Pt", "4e", 0, 0, 0.3426]], "relaxed_in": "r²SCAN", "starting_structure": "a calculated one from the Alexandria database", "slab": {"atoms": 12, "thickness_A": 10.6, "surface_cell": {"a": 2.71, "b": 6.03, "gamma": 103.0}}}, "ground_state": {"method": "r²SCAN", "program": "dft", "energy_above_hull_meV_per_atom": 0, "magnetic_order": "ferromagnetic"}, "notes_on_the_results": {"notes": ["The cut breaks 25.1 Co–Pt (2.63 Å), 25.1 Pt–Pt (2.71 to 2.86 Å) and 6.3 Co–Co (2.71 Å) bonds per nm², for the two new faces together.", "Another cut of this face gives 2.09 J/m²."]}, "run_times": {"this_property": ["The learned potential PET-OMat, first guess at the structure, which DFT may not use (3 atoms): 8 s on 4 vCPUs (AMD EPYC).", "The learned potential PET-OMat, screening and relaxations of candidate slabs, 3 runs (at most 96 atoms): from 19 s (1 face) to 2.2 min (13 faces) on 16 vCPUs (AMD EPYC), summing to 3.1 min.", "r²SCAN relaxation in a fixed cell, 4 runs (spin-polarised, cell with vacuum): from 14 s (9 atoms, 196 k-points, 5 steps) to 2.8 min (24 atoms, 56 k-points, 8 steps) on 16 vCPUs (AMD EPYC), summing to 5.7 min.", "r²SCAN single point, 4 runs (spin-polarised): from 41 s (6 atoms, 2,500 k-points) to 1.7 min (24 atoms, 100 k-points, cell with vacuum) on 16 vCPUs (AMD EPYC), summing to 5.3 min.", "r²SCAN single point, 4 runs (spin-polarised): from 48 s (9 atoms, 400 k-points, cell with vacuum) to 2.0 min (3 atoms, 4,800 k-points) on 4 vCPUs (AMD EPYC), summing to 5.7 min.", "Together these used 4.2 vCPU-hours.", "These runs were for 4 cuts of its faces together."]}}